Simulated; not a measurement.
{"formula": "AgAu4Zn10", "space_group": "R-3m", "property": "Bader charges", "method": {"name": "r²SCAN, with Bader's analysis of the density", "program": "our DFT code", "known_error": "In our tests on over 100 crystals, our DFT code's and VASP's mean charges of an element differed by 0.01 e in the median, and by about 0.3 e at most, in perchlorates, where our DFT code's match a calculation with all the electrons."}, "notes": ["Sites are numbered by element in the order of the structure's list, and are given only where an element's atoms differ by 0.05 e or more.", "A Bader charge is not an oxidation state: in a salt it's usually smaller, and in an alloy it also counts how the atoms share the space.", "Our own script averages the atoms' charges, and gives any maximum of the density on a bond between two like atoms of a non-metal or metalloid to those atoms.", "Electrons between the atoms, as in an electride, count as an atom's unless the density has a maximum there.", "The values leave out spin–orbit coupling."], "structure": {"cell": {"a": 4.425, "c": 47.763}, "sites": [["Ag", "3a", 0, 0, 0], ["Au", "6c", 0, 0, 0.2003], ["Au", "6c", 0, 0, 0.3994], ["Zn", "6c", 0, 0, 0.056], ["Zn", "6c", 0, 0, 0.1452], ["Zn", "6c", 0, 0, 0.2554], ["Zn", "6c", 0, 0, 0.3445], ["Zn", "6c", 0, 0, 0.4545]], "relaxed_in": "r²SCAN", "starting_structure": "a calculated one from the Alexandria database"}, "values": {"mean_charges_e": {"Ag": -0.5, "Au": -0.95, "Zn": 0.43}, "charges_of_unlike_sites_e": {"Zn1": 0.43, "Zn2": 0.47, "Zn3": 0.47, "Zn4": 0.3, "Zn5": 0.47}, "mean_basin_volumes_Å3": {"Ag": 21.1, "Au": 24.4, "Zn": 15.1}}, "ground_state": {"method": "r²SCAN", "program": "our DFT code", "energy_above_hull_meV_per_atom": 77, "magnetic_order": "none"}, "run_times": {"this_property": ["Our DFT code, r²SCAN single point with Bader charges (15 atoms, 361 k-points): 14 s on 16 vCPUs (Intel Xeon)."]}}